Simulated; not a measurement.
{"title": "The residual resistivity of NiAl (CsCl type) with C between the sites (begun at the place that a learned potential chose), 2.8 for each 100 of all its sites", "composition, at.%": {"Ni": 48.6, "Al": 48.6, "C": 2.8}, "the perfect crystal": "NiAl (CsCl type), Pm-3m (221)", "series": ["The residual resistivity of NiAl (CsCl type) with C between the sites (begun at the place that a learned potential chose)", "The residual resistivity of NiAl (CsCl type) with defects, about 3 for each 100 of all the crystal's sites", "The residual resistivity of conductors with C between the sites, about 3 for each 100 of all the crystal's sites"], "method": "The Kubo–Greenwood formula, summed by our own script on the levels and velocities of plane-wave PAW DFT in VASP 6.6.1, in r²SCAN, PBEsol and LDA, all on structures that PBEsol relaxed at 520 eV on 2×2×2 k-points. Each method has one self-consistent run on each cell, on 8 other inequivalent k-points, at 400 eV, with a Gaussian smearing of 0.1 eV and the PBE PAW datasets C, Al and Ni. These cells have no spin, since PBEsol, begun with parallel moments, had kept none over 0.15 μB by the end of its relaxation, though its iterations can lose weak ones. A periodic cell conducts perfectly by itself, so each one's conductivity, as a mean over directions, was summed with an added scattering rate η of 0.1 to 0.5 eV (a Lorentzian's half width), and fitted to 1/(ρ + aη) + cη. The result is the cells' mean ρ, and the extrapolation is our own. The atoms are at rest, so it leaves out phonons, as well as grain boundaries, surfaces, spin–orbit coupling and localisation beyond the cell.", "structures found by": "Three supercells of different shapes each had 106 Ni and 106 Al sites. In each, 6 C atoms were put at random, but at least 2.45 Å apart, on images of one place. That place is the lowest that the learned potential PET-MAD found for a lone one, by relaxing it from 4 holes and points between neighbours. Each cell was shaken and relaxed on PET-MAD, and PBEsol then relaxed its atoms and its cell. The disorder is frozen in, and wasn't annealed. We didn't calculate whether the crystal would hold so much, or would hold it in this form, so a real film may instead have other defects, clusters or a second phase.", "our tests": "We compared about 680 of our results with about 3 defects for each 100 sites, in PBEsol, with the dilute limit by another method and program, which they needn't match exactly. In hosts with ample carriers, about 530 defects with no spin gave a median of 0.99 times that limit, with four fifths between 0.78 and 1.22 times, and all between 0.3 and 2.5. Another 70 weak scatterers, whose limit is under 5 µΩ·cm, gave 0.8 to 2.3 times, and 34 that were run with spin 0.2 to 1.9. In semimetals and other hosts with few carriers, 46 gave 0.1 to 3.3 times. That leaves out the cases that we call unresolved and ten whose guests lay in another place, and no larger amount was compared. The functionals share these errors, so their spread is no bound on them.", "lab check": "This method narrowly passed its lab check on crystals. r²SCAN (or PBEsol, for three with moments) was off by a factor of 1.32 on average, where our limit for passing is 1.35, against the measured residual resistivities of 21 crystals with 2 to 26% of vacancies or solutes. It gave 0.6 to 1.3 times the measured value, but 3.5 times for one nitride whose perfect crystal is unstable. It put in the right order all ten pairs that differ only in amount, and whose measured values differ by over 20%. None had interstitials or exchanged atoms, and none was of NiAl, TiN, Ru, Mo, Rh or Ir.", "results": {"r²SCAN": {"the residual resistivity, in µΩ·cm": 39.1, "the same from each cell alone, µΩ·cm": [40.2, 38.7, 38.4], "the same from η of 0.2 to 0.6 eV, µΩ·cm": 40.7, "the same for the perfect crystal, which should give zero, µΩ·cm": 0.3, "states at the Fermi level, per eV and atom": 0.35, "the perfect crystal's states there": 0.38}, "PBEsol": {"the residual resistivity, in µΩ·cm": 37.9, "the same from each cell alone, µΩ·cm": [38.9, 37.3, 37.5], "the same from η of 0.2 to 0.6 eV, µΩ·cm": 39.6, "the same for the perfect crystal, which should give zero, µΩ·cm": 0.3, "states at the Fermi level, per eV and atom": 0.37, "the perfect crystal's states there": 0.39}, "LDA": {"the residual resistivity, in µΩ·cm": 37.5, "the same from each cell alone, µΩ·cm": [38.4, 37.1, 36.9], "the same from η of 0.2 to 0.6 eV, µΩ·cm": 39.2, "the same for the perfect crystal, which should give zero, µΩ·cm": 0.3, "states at the Fermi level, per eV and atom": 0.36, "the perfect crystal's states there": 0.39}}, "the methods' range, as % of their mean": 4, "the resistivity over the number of defects for each 100 of all the sites, µΩ·cm": {"r²SCAN": 14, "PBEsol": 13, "LDA": 13}, "each element's rough share of the states at the Fermi level within the atoms' spheres, in r²SCAN, %": {"Ni": 90, "Al": 8, "C": 2}, "cells with as many guests that began elsewhere (each has its own random arrangements)": {"begun at the place that a DFT search chose": {"r²SCAN": {"their mean energy over these cells', eV for each guest": 0.02, "the residual resistivity, in µΩ·cm": 28.6}, "PBEsol": {"their mean energy over these cells', eV for each guest": 0.0, "the residual resistivity, in µΩ·cm": 28.5}, "LDA": {"their mean energy over these cells', eV for each guest": 0.0, "the residual resistivity, in µΩ·cm": 28.2}}}, "the relaxed cells, in PBEsol": {"density, g/cm³": 5.97, "the perfect crystal's density, g/cm³": 6.09, "swelling over the perfect crystal with as many sites, % by volume (unsure by 0.5 points or more)": 2.8, "a guest's mean number of host atoms within 1.25 times its distance from the second nearest": {"Al": 4.0, "Ni": 2.0}, "the largest principal strain of any cell against the perfect crystal, at equal volumes, % (unsure by up to 2 points)": 0.7, "rms move of the atoms from their sites, Å": 0.11, "shortest and typical distance from an atom of the first element to the nearest of the second, Å": {"C–C": [3.39, 4.7], "C–Al": [2.01, 2.03], "C–Ni": [1.8, 1.81], "Al–Al": [2.76, 2.82], "Al–Ni": [2.31, 2.45], "Ni–Ni": [2.5, 2.81]}}, "the first cell": {"vectors, Å": [[-0.01, -11.553, 5.767], [2.886, -5.768, -11.522], [14.475, 2.901, 2.883]], "atoms, Å": [["C", 14.46, -4.34, 2.82], ["C", 15.88, -5.73, 0.06], ["C", 5.78, -11.55, 4.33], ["C", 14.52, -8.62, 7.2], ["C", 10.1, -0.01, 0.0], ["C", 7.23, -14.41, -2.83], ["Al", 4.35, -10.13, -7.17], ["Al", 4.29, -15.91, -4.29], ["Al", 4.28, -12.98, -4.35], ["Al", 4.27, -12.96, -1.42], ["Al", 4.4, -10.13, -4.35], ["Al", 4.43, -10.1, -1.43], ["Al", 4.37, -10.05, 1.37], ["Al", 4.35, -10.06, 4.31], ["Al", 4.34, -7.23, -7.17], ["Al", 4.38, -7.16, -4.36], ["Al", 4.4, -7.14, -1.44], ["Al", 4.35, -7.17, 1.43], ["Al", 4.34, -7.23, 4.32], ["Al", 4.26, -4.4, -7.17], ["Al", 4.3, -4.34, -4.34], ["Al", 4.34, -4.31, -1.45], ["Al", 4.34, -4.35, 1.47], ["Al", 7.22, -10.15, -7.15], ["Al", 4.31, -13.04, 1.36], ["Al", 4.34, -1.46, -1.44], ["Al", 4.33, -1.51, 1.56], ["Al", 7.19, -15.84, -4.24], ["Al", 7.23, -12.98, -4.31], ["Al", 7.23, -12.97, -1.41], ["Al", 7.22, -10.12, -4.3], ["Al", 7.23, -10.08, -1.47], ["Al", 7.24, -10.06, 1.35], ["Al", 7.18, -10.04, 4.26], ["Al", 7.25, -7.23, -7.16], ["Al", 7.25, -7.19, -4.34], ["Al", 7.25, -7.18, -1.47], ["Al", 7.26, -7.18, 1.43], ["Al", 7.23, -7.18, 4.31], ["Al", 10.19, -12.92, -4.34], ["Al", 7.26, -4.34, -7.17], ["Al", 7.26, -4.31, -4.34], ["Al", 7.23, -4.33, -1.46], ["Al", 7.24, -4.34, 1.46], ["Al", 10.13, -10.11, -7.16], ["Al", 7.25, -13.07, 1.35], ["Al", 7.17, -1.52, -1.51], ["Al", 7.19, -1.55, 1.57], ["Al", 10.13, -7.25, -7.14], ["Al", 10.15, -4.27, -9.99], ["Al", 10.22, -12.91, -1.38], ["Al", 10.12, -10.1, -4.31], ["Al", 10.11, -10.08, -1.46], ["Al", 10.09, -10.12, 1.39], ["Al", 10.05, -10.13, 4.29], ["Al", 10.11, -7.22, -4.32], ["Al", 10.1, -7.21, -1.47], ["Al", 10.09, -7.22, 1.43], ["Al", 10.07, -7.22, 4.33], ["Al", 13.01, -12.99, -4.32], ["Al", 10.2, -4.36, -7.14], ["Al", 10.14, -4.31, -4.3], ["Al", 10.12, -4.29, -1.43], ["Al", 10.11, -4.3, 1.43], ["Al", 10.14, -4.31, 4.32], ["Al", 10.14, -1.41, -4.34], ["Al", 10.1, -1.42, -1.48], ["Al", 10.1, -1.43, 1.47], ["Al", 13.01, -7.21, -7.16], ["Al", 10.1, 1.44, 1.47], ["Al", 13.03, -12.97, -1.42], ["Al", 13.05, -10.1, -4.31], ["Al", 13.03, -10.1, -1.44], ["Al", 13.01, -10.09, 1.42], ["Al", 13.02, -10.07, 4.21], ["Al", 13.01, -7.24, -4.3], ["Al", 12.92, -7.28, -1.49], ["Al", 12.9, -7.28, 1.44], ["Al", 12.85, -7.27, 4.32], ["Al", 12.99, -7.23, 7.21], ["Al", 13.01, -4.33, -7.16], ["Al", 13.0, -4.31, -4.29], ["Al", 12.94, -4.26, -1.48], ["Al", 12.94, -4.31, 1.45], ["Al", 13.02, -4.31, 4.32], ["Al", 15.93, -10.1, -4.31], ["Al", 13.03, -1.42, -4.32], ["Al", 13.07, -1.41, -1.5], ["Al", 13.06, -1.36, 1.46], ["Al", 12.99, -1.39, 4.39], ["Al", 13.06, 1.49, 1.51], ["Al", 15.84, -4.36, -7.1], ["Al", 15.87, -12.99, -1.39], ["Al", 15.9, -10.09, -1.42], ["Al", 15.92, -10.08, 1.41], ["Al", 1.49, -13.0, 1.34], ["Al", 15.9, -7.2, -4.29], ["Al", 15.89, -7.19, -1.43], ["Al", 1.45, -10.13, -1.46], ["Al", 1.58, -10.08, 1.38], ["Al", 1.49, -10.1, 4.32], ["Al", 15.89, -4.36, -4.29], ["Al", 15.89, -4.32, -1.43], ["Al", 1.48, -7.15, -1.44], ["Al", 1.45, -7.22, 1.43], ["Al", 4.3, -13.01, -7.21], ["Al", 15.9, -1.45, -4.31], ["Al", 1.44, -4.31, -4.34], ["Al", 1.47, -4.24, -1.47], ["Al", 1.51, -4.29, 1.5], ["Al", 1.5, -1.43, -1.42], ["Al", 4.4, -7.27, -9.98], ["Ni", 2.88, -11.51, -8.59], ["Ni", 2.88, -5.88, -11.17], ["Ni", 2.86, -14.42, -5.74], ["Ni", 2.86, -14.44, -2.87], ["Ni", 2.86, -11.5, -5.72], ["Ni", 2.91, -11.55, -2.91], ["Ni", 2.93, -11.49, -0.06], ["Ni", 2.95, -11.55, 2.83], ["Ni", 2.89, -8.69, -8.61], ["Ni", 2.92, -8.68, -5.77], ["Ni", 3.23, -8.66, -2.89], ["Ni", 3.02, -8.63, -0.03], ["Ni", 2.9, -8.68, 2.85], ["Ni", 2.86, -5.83, -8.62], ["Ni", 2.84, -5.83, -5.75], ["Ni", 2.88, -5.7, -2.87], ["Ni", 2.93, -5.74, -0.02], ["Ni", 2.87, -5.79, 2.89], ["Ni", 2.88, -2.91, -5.8], ["Ni", 2.88, -2.8, -2.91], ["Ni", 2.94, -2.84, 0.03], ["Ni", 2.96, 0.02, 0.09], ["Ni", 5.75, -14.48, -5.78], ["Ni", 5.42, -14.44, -2.82], ["Ni", 5.78, -11.64, -5.74], ["Ni", 5.76, -11.54, -2.86], ["Ni", 5.79, -11.59, -0.02], ["Ni", 5.81, -11.58, 2.53], ["Ni", 5.81, -8.7, -8.54], ["Ni", 5.8, -8.66, -5.76], ["Ni", 5.8, -8.6, -2.91], ["Ni", 5.82, -8.57, -0.01], ["Ni", 5.79, -8.57, 2.83], ["Ni", 5.82, -8.59, 5.75], ["Ni", 5.79, -5.81, -8.58], ["Ni", 5.8, -5.72, -5.78], ["Ni", 5.8, -5.74, -2.92], ["Ni", 5.81, -5.75, 0.0], ["Ni", 5.8, -5.75, 2.9], ["Ni", 5.73, -2.93, -5.77], ["Ni", 5.77, -2.94, -2.93], ["Ni", 5.77, -2.95, 0.02], ["Ni", 5.78, -2.98, 2.96], ["Ni", 5.78, 0.01, 0.37], ["Ni", 9.03, -14.33, -2.79], ["Ni", 8.67, -11.56, -5.72], ["Ni", 8.7, -11.53, -2.87], ["Ni", 8.67, -11.56, -0.05], ["Ni", 8.63, -11.55, 2.77], ["Ni", 8.66, -8.7, -5.73], ["Ni", 8.64, -8.65, -2.9], ["Ni", 8.66, -8.62, -0.04], ["Ni", 8.64, -8.7, 2.87], ["Ni", 8.62, -8.65, 5.75], ["Ni", 8.7, -5.82, -8.58], ["Ni", 8.71, -5.74, -5.79], ["Ni", 8.69, -5.74, -2.9], ["Ni", 8.7, -5.75, -0.01], ["Ni", 8.68, -5.76, 2.89], ["Ni", 8.77, -2.88, -5.76], ["Ni", 8.67, -2.85, -2.88], ["Ni", 8.62, -2.88, -0.01], ["Ni", 8.69, -2.88, 2.92], ["Ni", 8.29, -0.05, 0.04], ["Ni", 11.58, -14.42, -2.85], ["Ni", 11.61, -11.51, -5.76], ["Ni", 11.61, -11.51, -2.87], ["Ni", 11.59, -11.5, 0.0], ["Ni", 11.56, -11.53, 2.82], ["Ni", 11.59, -8.68, -5.74], ["Ni", 11.56, -8.69, -2.91], ["Ni", 11.52, -8.69, -0.02], ["Ni", 11.45, -8.72, 2.88], ["Ni", 11.48, -8.68, 5.76], ["Ni", 11.56, -5.8, -8.57], ["Ni", 11.58, -5.8, -5.7], ["Ni", 11.54, -5.76, -2.89], ["Ni", 11.54, -5.78, 0.0], ["Ni", 11.48, -5.77, 2.88], ["Ni", 11.59, -5.76, 5.75], ["Ni", 11.6, -2.86, -5.73], ["Ni", 11.55, -2.81, -2.87], ["Ni", 11.62, -2.82, 0.03], ["Ni", 11.54, -2.81, 2.87], ["Ni", 11.91, 0.09, -0.01], ["Ni", 11.57, 0.02, 2.96], ["Ni", 14.37, -14.46, -2.87], ["Ni", 14.49, -11.56, -2.88], ["Ni", 14.48, -11.55, 0.03], ["Ni", 14.48, -11.5, 2.84], ["Ni", 14.5, -8.67, -5.76], ["Ni", 14.48, -8.65, -2.86], ["Ni", 14.43, -8.67, 0.01], ["Ni", 14.47, -8.63, 2.84], ["Ni", 14.52, -8.59, 5.4], ["Ni", 14.42, -5.78, -5.7], ["Ni", 14.4, -5.77, -2.89], ["Ni", 14.08, -5.8, -0.1], ["Ni", 14.37, -6.13, 2.99], ["Ni", 14.46, -5.79, 5.75], ["Ni", 14.43, -2.87, -5.72], ["Ni", 14.47, -2.91, -2.87], ["Ni", 14.44, -2.81, -0.03], ["Ni", 14.5, -2.54, 2.93], ["Ni", 14.49, 0.07, -0.06], ["Ni", 14.51, 0.01, 2.98]]}, "run_times": ["relaxations with the learned potential PET-MAD, and not DFT, 5 runs (55 to 218 atoms): 26 to 54 s each on 4 vCPUs (AMD EPYC).", "PBEsol test for moments, in VASP, 4 runs (212 to 218 atoms): 1,398 to 2,932 s each on 32 vCPUs (AMD EPYC).", "PBEsol relaxation, in VASP, 4 runs (212 to 218 atoms): 910 to 6,787 s each on 32 vCPUs (AMD EPYC, Intel Xeon).", "r²SCAN single point with optical matrix elements, in VASP, 6 runs (212 to 218 atoms): 2,176 to 4,909 s each on 32 vCPUs (AMD EPYC).", "PBEsol single point with optical matrix elements, in VASP, 6 runs (212 to 218 atoms): 1,290 to 2,612 s each on 32 vCPUs (AMD EPYC, Intel Xeon).", "LDA single point with optical matrix elements, in VASP, 6 runs (212 to 218 atoms): 933 to 2,731 s each on 32 vCPUs (AMD EPYC, Intel Xeon)."]}